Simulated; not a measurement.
{"formula": "Ni3PdSi4", "space_group": "P2_1/m", "property": "relaxed structure and formation energy", "method": {"name": "r²SCAN", "program": "dft", "known_error": "On alloys and other crystals with few anions or none in our tests, it missed measured formation enthalpies by 0.05 eV per atom and volumes by 1.5% on average. Its competing phases and elements may have used one too. Put on one zero, their energies agreed within 0.13 meV per atom in nine of ten, but about one magnetic run in fifty ended in another state."}, "notes": ["A learned potential took the relaxation's first steps, and DFT finished it. No distortion of lower symmetry was looked for, except any that an order of spins or orbitals brings, so the crystal may be unstable against one.", "The hull is built from a list of measured and predicted phases of these elements, in the same method. Most of those were relaxed by a learned potential and then loosely by DFT, which in a few left the potential's cell as it was.", "In our tests the cohesive energies of 22 transition metals missed by 0.4 eV per atom on average, and a compound carries its elements' errors in proportion.", "The states at the Fermi level are averaged over about 0.1 eV.", "A label such as Ni1 counts that element's sites, in the structure's order.", "Our list of phases has no other structure of this formula, so none was compared."], "values": {"formation_energy_eV_per_atom": -0.462, "energy_above_hull_meV_per_atom": 32, "cohesive_energy_eV_per_atom": 5.05, "band_gap_eV": 0.0, "states_at_fermi_level_per_eV_per_atom": 0.27, "unenhanced_sommerfeld_coefficient_mJ_per_K2_per_mol_of_atoms": 0.64, "density_g_per_cm3": 6.48, "volume_Å3_per_atom": 12.65, "magnetic_order": "none", "dimensions_of_bonding": 3, "is_polar": false, "nearest_neighbours_Å": {"Ni–Si": 2.26, "Pd–Si": 2.38}, "neighbours": {"Ni1 and Ni3": "6 Si at 2.26 to 2.49 Å, 2 Ni at 2.69 to 2.84 Å and 2 Pd at 2.71 to 2.77 Å", "Ni2": "6 Si at 2.28 to 2.43 Å and 4 Ni (2 at 2.66, 1 at 2.69 and 1 at 2.73 Å)", "Pd": "6 Si at 2.38 to 2.52 Å and 4 Ni (1 at 2.71, 1 at 2.72 and 2 at 2.77 Å)", "Si1": "6 Ni at 2.28 to 2.43 Å and 2 Si at 2.67 Å", "Si2": "3 Ni (1 at 2.26 and 2 at 2.37 Å) and 3 Pd (2 at 2.43 and 1 at 2.49 Å)", "Si3": "4 Ni (2 at 2.33 and 2 at 2.35 Å), 2 Pd at 2.52 Å and 2 Si at 2.62 Å", "Si4": "5 Ni (2 at 2.30, 2 at 2.45 and 1 at 2.49 Å), 1 Pd at 2.38 Å and 2 Si at 2.62 Å"}, "shortest_distances_of_other_pairs_Å": {"Pd–Pd": 3.36}, "lowest_mixture_of_other_formulas": [{"formula": "NiSi2", "space_group": "Fm-3m", "share_of_atoms": 0.375, "formation_energy_eV_per_atom": -0.351, "structure_is_from": "the Materials Project"}, {"formula": "NiPdSi", "space_group": "P4/nmm", "share_of_atoms": 0.375, "formation_energy_eV_per_atom": -0.648, "structure_is_by_analogy": true}, {"formula": "NiSi", "space_group": "Pnma", "share_of_atoms": 0.25, "formation_energy_eV_per_atom": -0.475, "structure_is_from": "the Materials Project"}], "energy_above_that_mixture_meV_per_atom": 32}, "structure": {"cell": {"a": 5.247, "b": 3.362, "c": 11.474, "beta": 90.28}, "sites": [["Ni", "2e", 0.0026, 0.25, 0.3509], ["Ni", "2e", 0.5063, 0.25, 0.4103], ["Ni", "2e", 0.5079, 0.25, 0.9006], ["Pd", "2e", 0.0063, 0.25, 0.8412], ["Si", "2e", 0.1786, 0.25, 0.5395], ["Si", "2e", 0.2023, 0.25, 0.0392], ["Si", "2e", 0.6615, 0.25, 0.2203], ["Si", "2e", 0.6766, 0.25, 0.6979]], "relaxed_in": "r²SCAN", "before_relaxation": {"source": "an ordered model of a disordered alloy, made by putting other elements into a structure from the Materials Project or the Crystallography Open Database and relaxing it with the learned potential PET-OMat", "space_group": "P2_1/m", "cell": {"a": 5.334, "b": 3.319, "c": 11.641, "beta": 90.27}, "sites": [["Ni", "2e", 0.0027, 0.25, 0.3505], ["Ni", "2e", 0.5069, 0.25, 0.4104], ["Ni", "2e", 0.5088, 0.25, 0.8997], ["Pd", "2e", 0.0076, 0.25, 0.8415], ["Si", "2e", 0.1781, 0.25, 0.5375], ["Si", "2e", 0.2018, 0.25, 0.0368], ["Si", "2e", 0.6617, 0.25, 0.2225], ["Si", "2e", 0.6775, 0.25, 0.7002]]}}, "notes_on_the_results": {"notes": ["The formation energy is relative to ferromagnetic fcc Ni, fcc Pd (ferromagnetic in r²SCAN, unlike the real metal; the moments lower it by about 10 meV per atom) and diamond Si.", "No lower state came from starting with parallel spins."]}, "run_times": {"relaxation_and_ground_state": ["The learned potential PET-OMat, first guess at the structure, which DFT may not use (16 atoms): 7 s on 4 vCPUs (Intel Xeon).", "r²SCAN single point, 5 runs (16 atoms): from 11 s (160 k-points, light settings) to 39 s (420 k-points) on 4 vCPUs (AMD EPYC 9R45), summing to 1.8 min.", "r²SCAN relaxation, 2 runs (16 atoms): 58 s (420 k-points, 5 steps) and 67 s (192 k-points, 7 steps) on 4 vCPUs (AMD EPYC).", "r²SCAN single point with band energies (16 atoms, 224 k-points, bands at 300 k-points): 54 s on 16 vCPUs (Intel Xeon).", "Together these used 30 vCPU-minutes."]}}